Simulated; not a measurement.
{"formula": "C8H9NO3", "space_group": "P2_1", "property": "Bader charges", "method": {"name": "r²SCAN+rVV10, with Bader's analysis of the density", "program": "our DFT code", "known_error": "In our tests on over 100 crystals, our DFT code's and VASP's mean charges of an element differed by 0.01 e in the median, and by about 0.3 e at most, in perchlorates, where our DFT code's match a calculation with all the electrons."}, "notes": ["Sites are numbered by element in the order of the structure's list, and are given only where an element's atoms differ by 0.05 e or more.", "A Bader charge is not an oxidation state: in a salt it's usually smaller, and in an alloy it also counts how the atoms share the space.", "Our own script averages the atoms' charges, and gives any maximum of the density on a bond between two like atoms of a non-metal or metalloid to those atoms.", "The remaining notes are on the crystal's structure and ground state.", "In a crystal of molecules, the gap in r²SCAN+rVV10 was typically 35 to 45% narrower than by G₀W₀ in our tests."], "values": {"mean_charges_e": {"C": 0.31, "H": 0.26, "O": -1.19, "N": -1.32}, "charges_of_unlike_sites_e": {"C1": 0.89, "C2": 0.54, "C3": 0.07, "C4": 0.55, "C5": 0.55, "C6": -0.06, "C7": 0.01, "C8": -0.03, "H1": 0.07, "H2": 0.06, "H3": 0.05, "H4": 0.14, "H5": 0.64, "H6": 0.64, "H7": 0.06, "H8": 0.09, "H9": 0.62}, "mean_basin_volumes_Å3": {"C": 9.1, "H": 4.8, "O": 15.7, "N": 22.6}}, "structure": {"cell": {"a": 4.731, "b": 9.934, "c": 8.197, "beta": 101.4}, "sites": [["C", "2a", 0.0079, 0, 0.056], ["C", "2a", 0.18, 0.1867, 0.6007], ["C", "2a", 0.2172, 0.4477, 0.0654], ["C", "2a", 0.2797, 0.0479, 0.5537], ["C", "2a", 0.3488, 0.9632, 0.712], ["C", "2a", 0.39, 0.2466, 0.7422], ["C", "2a", 0.4185, 0.5268, 0.1611], ["C", "2a", 0.4276, 0.6715, 0.1475], ["H", "2a", -0.0284, 0.1732, 0.6387], ["H", "2a", 0.1018, -0.0004, 0.4681], ["H", "2a", 0.1513, 0.9654, 0.764], ["H", "2a", 0.2243, 0.3393, 0.0824], ["H", "2a", 0.3002, 0.2914, 0.419], ["H", "2a", 0.231, 0.7868, 0.6307], ["H", "2a", 0.2818, 0.7191, 0.0447], ["H", "2a", 0.3907, 0.3555, 0.7535], ["H", "2a", 0.4527, 0.0633, 0.3611], ["O", "2a", 0.1223, 0.2727, 0.4605], ["O", "2a", 0.4165, 0.8283, 0.6821], ["O", "2a", 0.4743, 0.5584, 0.5192], ["N", "2a", 0.2011, 0.0407, 0.1532]], "relaxed_in": "r²SCAN+rVV10", "starting_structure": "a measured one from the Crystallography Open Database"}, "ground_state": {"method": "r²SCAN+rVV10", "program": "our DFT code", "energy_above_hull_meV_per_atom": 275, "magnetic_order": "none"}, "notes_on_the_results": {"notes": ["The remaining notes are on the crystal's structure and ground state.", "Its volume ends 6% smaller than in the measured structure from which it began. The calculation leaves out thermal and zero-point expansion."]}, "run_times": {"this_property": ["Our DFT code, r²SCAN+rVV10 single point with Bader charges (42 atoms, 108 k-points): 31 s on 16 vCPUs (AMD EPYC)."]}}